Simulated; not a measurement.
{"formula": "InAl3P4", "space_group": "P-43m", "property": "a dopant's or impurity's charge states, levels and formation energy", "of": {"defect": "W on Al's site"}, "series": ["Guests on Al's site in InAl3P4 (P-43m)", "W on Al's site in different crystals"], "results": {"r²SCAN": {"method": {"name": "r²SCAN supercell at one k-point, searched from several starting structures in PBEsol, corrected for its size, and set against HSE06's band edges, with the energies of the states that are stable or nearly so from a larger supercell of 96 atoms", "program": "VASP 6.6.1 for the supercells and the alignment of the band edges, and our DFT code for the host's permittivities, gap in HSE06 and competing phases, with our own scripts for the search, the relaxations and the size correction", "known_error": "As it's run here, against 33 measured levels of 4d and 5d metals on a site (21 in Si or Ge), this method was 0.18 eV off on average, or 14% of the gap (35% at worst), and mostly too high, where guessing mid-gap is 26% off. Any that it didn't find in the gap (5) count as at its edge. That passed our mark. The tests of the method as it's run here weren't blind: the calculation, and our rules for which values count, were refined after results on those cases had been seen, though nothing was fitted to them. Formation energies were checked only for 8 interstitial 3d metals in Si, and were 0.43 eV (16%) from measured ones on average, and mostly too low.", "formation_energies": "They are VASP's, all lowered by 0.09 eV, which is our DFT code's difference from it on single points at a charge of +1, each with its own elements. That is because VASP's PAW files here are lighter."}, "values": {"host_band_gap_in_HSE06_eV": 2.4, "stable_charges": [2, 1, 0, -1], "transition_levels": [{"charges": "+2/+1", "above_valence_band_eV": 0.33, "below_conduction_band_eV": 2.08}, {"charges": "+1/0", "above_valence_band_eV": 1.57, "below_conduction_band_eV": 0.83}, {"charges": "0/-1", "above_valence_band_eV": 2.13, "below_conduction_band_eV": 0.27}], "formation_energy_with_fermi_level_at_valence_band_top_eV": {"+2": 1.22, "+1": 1.54, "0": 3.12, "-1": 5.25, "-2": 8.12}, "formation_energy_with_fermi_level_in_mid_gap_eV": 2.75, "growth_for_these_energies": {"favours_the_defect": "most", "chemical_potentials_from_elements_at_0_K_eV": {"W": -0.43, "Al": -1.08}, "in_equilibrium_with": ["the phases into which the crystal would decompose, in its place", "solid WP (structure by analogy)", "solid AlP from the Materials Project"]}, "unpaired_electrons": {"+2": 1, "+1": 2, "0": null, "-1": null}, "capture_of_a_carrier": {"charge_before": 0, "captures": "hole", "zero_phonon_line_eV": 1.57, "relaxation_energy_eV": 0.18, "mean_phonon_energy_meV": 40, "huang_rhys_factor": 4.4, "classical_barrier_to_nonradiative_capture_eV": 2.76, "emission_peak_if_radiative_eV": 1.4, "emission_width_at_300_K_eV": 0.25}, "further_charges_may_be_stable": true}, "bader_charges": {"method": "Bader's partition of r²SCAN's density in our DFT code, on VASP's structures and spins, in units of e. They are usually much smaller than formal charges.", "by_the_cell's_charge": {"+2": {"guest": 1.26, "atom_that_it_replaces": 2.2, "nearest_neighbours": [{"element": "P", "count": 4, "mean_charge": -1.42, "in_the_perfect_crystal": -1.89}]}, "+1": {"guest": 1.17, "atom_that_it_replaces": 2.2, "nearest_neighbours": [{"element": "P", "count": 4, "mean_charge": -1.49, "in_the_perfect_crystal": -1.89}]}, "0": {"guest": 1.05, "atom_that_it_replaces": 2.2, "nearest_neighbours": [{"element": "P", "count": 4, "mean_charge": -1.58, "in_the_perfect_crystal": -1.89}]}, "−1": {"guest": 0.88, "atom_that_it_replaces": 2.2, "nearest_neighbours": [{"element": "P", "count": 4, "mean_charge": -1.6, "in_the_perfect_crystal": -1.89}]}}}, "second_code": {"method": "Our DFT code repeated the stable states in r²SCAN as single points on VASP's structures and spins, with its own PAW files and its own energies of the elements. It then searched each for a lower electronic state, with the spin free and the atoms held. The structures, the band edges, any change in a larger supercell and any hydrogen-like estimate are taken from the first calculation, so those aren't checked.", "levels_above_valence_band": {"(+2/+1)": {"VASP_eV": 0.33, "dft_eV": 0.32, "difference_as_percent_of_the_gap": -0.3}, "(+1/0)": {"VASP_eV": 1.57, "dft_eV": 1.58, "difference_as_percent_of_the_gap": 0.2}, "(0/−1)": {"VASP_eV": 2.13, "dft_eV": 2.15, "difference_as_percent_of_the_gap": 0.6}}, "formation_energy_from_the_elements_in_mid_gap": {"VASP_eV": 3.48, "dft_eV": 3.4, "difference_as_percent": -2.4}, "search_by_charge": {"+2": "It found no state more than 0.05 eV lower.", "+1": "It found no state more than 0.05 eV lower.", "0": "It found no state more than 0.05 eV lower.", "−1": "It found no state more than 0.05 eV lower."}}}, "HSE06": {"method": {"name": "HSE06 supercell at one k-point, with the atoms relaxed from where r²SCAN left them after a search in PBEsol, and also from where the other hybrid did, and corrected for its size, with r²SCAN's changes of energy in a larger supercell of 96 atoms", "program": "Our DFT code, after the semilocal runs in VASP 6.6.1, with our own scripts for the search, the relaxations and the size correction", "known_error": "As it's run here, against 33 measured levels of 4d and 5d metals on a site (21 in Si or Ge), this method was 0.12 eV off on average, or 10% of the gap (32% at worst), and mostly too high, where guessing mid-gap is 26% off. Any that it didn't find in the gap (6) count as at its edge. That passed our mark. The tests of the method as it's run here weren't blind: the calculation, and our rules for which values count, were refined after results on those cases had been seen, though nothing was fitted to them."}, "values": {"host_band_gap_eV": 2.4, "stable_charges": [2, 1, 0, -1], "transition_levels": [{"charges": "+2/+1", "above_valence_band_eV": 0.2, "below_conduction_band_eV": 2.2}, {"charges": "+1/0", "above_valence_band_eV": 1.44, "below_conduction_band_eV": 0.97}, {"charges": "0/-1", "above_valence_band_eV": 2.19, "below_conduction_band_eV": 0.21}], "capture_of_a_carrier": {"charge_before": 0, "captures": "hole", "zero_phonon_line_eV": 1.44, "relaxation_energy_eV": 0.19, "mean_phonon_energy_meV": 40, "huang_rhys_factor": 4.8, "classical_barrier_to_nonradiative_capture_eV": 2.05, "emission_peak_if_radiative_eV": 1.25, "emission_width_at_300_K_eV": 0.25}}}, "DD-RSH-CAM": {"method": {"name": "DD-RSH-CAM supercell at one k-point, with the atoms relaxed from where r²SCAN left them after a search in PBEsol, and corrected for its size, with r²SCAN's changes of energy in a larger supercell of 96 atoms", "program": "Our DFT code, after the semilocal runs in VASP 6.6.1, with our own scripts for the search, the relaxations and the size correction", "known_error": "As it's run here, against 31 measured levels of 4d and 5d metals on a site (21 in Si or Ge), this method was 0.17 eV off on average, or 13% of the gap (32% at worst), and mostly too high, where guessing mid-gap is 25% off. Any that it didn't find in the gap (6) count as at its edge. That passed our mark. It gave no value for 2 more. The tests of the method as it's run here weren't blind: the calculation, and our rules for which values count, were refined after results on those cases had been seen, though nothing was fitted to them."}, "values": {"host_band_gap_eV": 2.55, "stable_charges": [2, 1, 0, -1], "transition_levels": [{"charges": "+2/+1", "above_valence_band_eV": 0.22, "below_conduction_band_eV": 2.33}, {"charges": "+1/0", "above_valence_band_eV": 1.5, "below_conduction_band_eV": 1.05}, {"charges": "0/-1", "above_valence_band_eV": 2.27, "below_conduction_band_eV": 0.28}], "capture_of_a_carrier": {"charge_before": 0, "captures": "hole", "zero_phonon_line_eV": 1.5, "relaxation_energy_eV": 0.2, "mean_phonon_energy_meV": 40, "huang_rhys_factor": 4.9, "classical_barrier_to_nonradiative_capture_eV": 2.15, "emission_peak_if_radiative_eV": 1.3, "emission_width_at_300_K_eV": 0.26}}}}, "formation_energy_from_the_elements_in_mid_gap": {"about": "The guest comes from its element at 0 K, and any atom that it replaces returns to its own, so no compound limits their chemical potentials. The Fermi level is in the middle of HSE06's gap, and each method has its own lowest charge there. The elements have r²SCAN's structures and magnetic orders in each method, but for weak moments and moves worth under 0.05 eV, and any change that r²SCAN found in a larger supercell is added in each, unless the notes on HSE06 say otherwise. Unless it's noted otherwise, the r²SCAN and rev-vdW-DF2 values are VASP's, shifted by our DFT code's difference from it on single points in r²SCAN. The HSE06 value comes from the same code and supercells as its levels, with no dispersion forces. The rev-vdW-DF2 value comes from single points in VASP on r²SCAN's structures and spins, at each charge within 0.5 eV of the lowest in r²SCAN. HSE06's and rev-vdW-DF2's formation energies haven't been checked against measurements. HSE06's value rests on elemental W, and a hybrid is poorly suited to a metal with partly filled d bands.", "r²SCAN": {"program": "VASP, shifted towards our DFT code", "charge": 1, "energy_eV": 3.4}, "HSE06": {"program": "our DFT code", "charge": 1, "energy_eV": 3.6, "by_charge_with_fermi_level_at_valence_band_top_eV": {"+2": 2.19, "+1": 2.4, "0": 3.83, "−1": 6.03}}, "rev-vdW-DF2": {"program": "VASP, shifted towards our DFT code", "charge": 1, "energy_eV": 3.65}, "agreement": {"on_the_sign": "they agree", "spread_eV": 0.25, "spread_as_percent_of_the_mean_size": 7}}, "explaining_quantities": {"about": "These are for the first supercell, and the charges that came out stable, except those whose energy is only an estimate. Each functional relaxes from the last one's structure, and stops once it's predicted to gain under 8 meV more (16 in r²SCAN, after its first step), so distances may be a few hundredths of an Å off its own minimum, or still the last one's. One k-point can split bonds that should be equal, by as much as 6% for a soft centre in a narrow gap, and so a splitting of that size doesn't show a real distortion. A guest's move off its site may be false too. Orbitals are Kohn–Sham ones at the supercell's one k-point, which misses the band edges, and count from that functional's own valence-band top with no correction for the cell's charge, so they aren't transition levels. The nearest atoms needn't all be bonded.", "host_band_edges_on_r²SCAN's_structure_with_the_mean_potentials_aligned": {"r²SCAN": {"valence_band_top_eV": 0.0, "conduction_band_bottom_eV": 2.06}, "HSE06": {"valence_band_top_eV": -0.28, "conduction_band_bottom_eV": 2.12}}, "host_static_permittivity_in_r²SCAN_principal_values": [10.2, 10.2, 10.2], "r²SCAN": {"moments_and_shares": "within VASP's atomic spheres", "nearest_atoms_of_the_replaced_atom_Å": {"P": [2.38, 2.38, 2.38, 2.38]}, "by_charge": {"+2": {"nearest_atoms_Å": {"P": [2.35, 2.35, 2.35, 2.36]}, "guest_off_its_site_Å": 0.01, "largest_move_of_a_host_atom_Å": 0.08, "the_cell's_moment_μB": 1, "moment_on_the_guest_μB": 0.84, "highest_filled_orbital": {"eV": -0.06, "percent_on_the_guest": 66}, "lowest_empty_orbital": {"eV": 0.51, "percent_on_the_guest": 62}}, "+1": {"nearest_atoms_Å": {"P": [2.38, 2.38, 2.39, 2.39]}, "guest_off_its_site_Å": 0.01, "largest_move_of_a_host_atom_Å": 0.05, "the_cell's_moment_μB": 2, "moment_on_the_guest_μB": 1.5, "highest_filled_orbital": {"eV": 0.33, "percent_on_the_guest": 60}, "lowest_empty_orbital": {"eV": 1.48, "percent_on_the_guest": 67}}, "0": {"is_settled": false, "nearest_atoms_Å": {"P": [2.41, 2.41, 2.41, 2.41]}, "guest_off_its_site_Å": 0.01, "largest_move_of_a_host_atom_Å": 0.08, "the_cell's_moment_μB": 3, "moment_on_the_guest_μB": 2.04, "highest_filled_orbital": {"eV": 1.33, "percent_on_the_guest": 68}, "lowest_empty_orbital": {"eV": 1.95, "percent_on_the_guest": 62}}, "-1": {"is_settled": false, "nearest_atoms_Å": {"P": [2.36, 2.36, 2.37, 2.37]}, "guest_off_its_site_Å": 0.01, "largest_move_of_a_host_atom_Å": 0.03, "the_cell's_moment_μB": 0, "highest_filled_orbital": {"eV": 1.68, "percent_on_the_guest": 73}, "lowest_empty_orbital": {"eV": 2.24, "percent_on_the_guest": 56}}}}, "HSE06": {"moments_and_shares": "Hirshfeld's and Voronoi's, in our DFT code", "nearest_atoms_of_the_replaced_atom_Å": {"P": [2.38, 2.38, 2.38, 2.38]}, "by_charge": {"+2": {"nearest_atoms_Å": {"P": [2.34, 2.34, 2.34, 2.34]}, "guest_off_its_site_Å": 0.02, "largest_move_of_a_host_atom_Å": 0.08, "the_cell's_moment_μB": 1, "moment_on_the_guest_μB": 0.79, "highest_filled_orbital": {"eV": -0.2, "percent_on_the_guest": 35}, "lowest_empty_orbital": {"eV": 0.97, "percent_on_the_guest": 40}}, "+1": {"nearest_atoms_Å": {"P": [2.37, 2.38, 2.38, 2.38]}, "guest_off_its_site_Å": 0.01, "largest_move_of_a_host_atom_Å": 0.05, "the_cell's_moment_μB": 2, "moment_on_the_guest_μB": 1.44, "highest_filled_orbital": {"eV": 0.25, "percent_on_the_guest": 35}, "lowest_empty_orbital": {"eV": 1.87, "percent_on_the_guest": 36}}, "0": {"nearest_atoms_Å": {"P": [2.41, 2.41, 2.41, 2.41]}, "guest_off_its_site_Å": 0.01, "largest_move_of_a_host_atom_Å": 0.09, "the_cell's_moment_μB": 3, "moment_on_the_guest_μB": 2.05, "highest_filled_orbital": {"eV": 1.21, "percent_on_the_guest": 39}, "lowest_empty_orbital": {"eV": 2.33, "percent_on_the_guest": 32}}, "-1": {"nearest_atoms_Å": {"P": [2.43, 2.43, 2.43, 2.43]}, "guest_off_its_site_Å": 0.01, "largest_move_of_a_host_atom_Å": 0.11, "the_cell's_moment_μB": 4, "moment_on_the_guest_μB": 2.52, "highest_filled_orbital": {"eV": 1.76, "percent_on_the_guest": 37}, "lowest_empty_orbital": {"eV": 2.61, "percent_on_the_guest": 32}}}}, "DD-RSH-CAM": {"moments_and_shares": "Hirshfeld's and Voronoi's, in our DFT code", "nearest_atoms_of_the_replaced_atom_Å": {"P": [2.38, 2.38, 2.38, 2.38]}, "by_charge": {"+2": {"nearest_atoms_Å": {"P": [2.34, 2.34, 2.34, 2.34]}, "guest_off_its_site_Å": 0.02, "largest_move_of_a_host_atom_Å": 0.08, "the_cell's_moment_μB": 1, "moment_on_the_guest_μB": 0.84, "highest_filled_orbital": {"eV": -0.31, "percent_on_the_guest": 29}, "lowest_empty_orbital": {"eV": 1.15, "percent_on_the_guest": 39}}, "+1": {"nearest_atoms_Å": {"P": [2.38, 2.38, 2.38, 2.38]}, "guest_off_its_site_Å": 0.01, "largest_move_of_a_host_atom_Å": 0.05, "the_cell's_moment_μB": 2, "moment_on_the_guest_μB": 1.5, "highest_filled_orbital": {"eV": 0.14, "percent_on_the_guest": 32}, "lowest_empty_orbital": {"eV": 2.05, "percent_on_the_guest": 35}}, "0": {"nearest_atoms_Å": {"P": [2.41, 2.41, 2.41, 2.41]}, "guest_off_its_site_Å": 0.01, "largest_move_of_a_host_atom_Å": 0.1, "the_cell's_moment_μB": 3, "moment_on_the_guest_μB": 2.11, "highest_filled_orbital": {"eV": 1.15, "percent_on_the_guest": 38}, "lowest_empty_orbital": {"eV": 2.51, "percent_on_the_guest": 31}}, "-1": {"nearest_atoms_Å": {"P": [2.44, 2.44, 2.44, 2.44]}, "guest_off_its_site_Å": 0.01, "largest_move_of_a_host_atom_Å": 0.12, "the_cell's_moment_μB": 4, "moment_on_the_guest_μB": 2.59, "highest_filled_orbital": {"eV": 1.71, "percent_on_the_guest": 36}, "lowest_empty_orbital": {"eV": 2.78, "percent_on_the_guest": 31}}}}}, "structure": {"host": {"relaxed_in": "r²SCAN", "relaxed_by": "our DFT code", "cell": {"a": 5.579}, "sites": [["In", "1a", 0, 0, 0], ["Al", "3c", 0, 0.5, 0.5], ["P", "4e", 0.261, 0.261, 0.261]], "starting_structure": "an ordered model of a disordered alloy, made by putting other elements into a structure from the Materials Project or the Crystallography Open Database and relaxing it with the learned potential PET-OMat"}, "defect_in_r²SCAN": {"supercell_vectors_Å": [[-5.579, -5.579, 5.579], [-5.579, 5.579, 5.579], [-5.579, 0.0, -11.159]], "the_16_nearest_atoms_from_the_guest_by_charge_Å": {"+2": [["P", 1.46, -1.31, -1.3], ["P", -1.47, 1.3, -1.3], ["P", -1.46, -1.31, 1.3], ["P", 1.48, 1.3, 1.29], ["In", -0.03, 2.8, 2.81], ["In", 0.04, 2.79, -2.81], ["In", 0.07, -2.81, 2.8], ["In", -0.07, -2.82, -2.81], ["Al", -2.82, 0.04, 2.83], ["Al", -2.82, -2.83, -0.05], ["Al", 2.82, -2.82, 0.05], ["Al", 2.82, 0.04, -2.83], ["Al", -2.83, -0.05, -2.82], ["Al", 2.84, -0.05, 2.82], ["Al", -2.83, 2.82, 0.03], ["Al", 2.84, 2.83, -0.04]], "+1": [["P", 1.47, 1.33, 1.33], ["P", -1.46, 1.33, -1.33], ["P", 1.46, -1.33, -1.33], ["P", -1.46, -1.34, 1.33], ["In", -0.02, 2.8, 2.8], ["In", 0.04, -2.81, 2.79], ["In", 0.02, 2.8, -2.81], ["In", -0.04, -2.81, -2.8], ["Al", -2.81, -2.81, -0.03], ["Al", -2.81, 0.02, 2.81], ["Al", 2.81, -2.81, 0.03], ["Al", -2.82, 2.81, 0.02], ["Al", 2.81, 0.03, -2.81], ["Al", -2.82, -0.04, -2.81], ["Al", 2.82, -0.03, 2.81], ["Al", 2.82, 2.81, -0.03]], "0, not settled": [["P", 1.53, 1.33, 1.31], ["P", 1.53, -1.31, -1.33], ["P", -1.52, 1.33, -1.31], ["P", -1.53, -1.31, 1.33], ["In", 0.02, -2.75, 2.75], ["In", -0.01, -2.75, -2.76], ["In", 0.02, 2.77, 2.75], ["In", -0.01, 2.77, -2.76], ["Al", -2.84, -2.79, 0.0], ["Al", -2.84, 0.0, -2.79], ["Al", 2.85, -2.79, 0.0], ["Al", 2.84, 0.0, 2.79], ["Al", -2.84, 0.02, 2.8], ["Al", -2.83, 2.82, 0.02], ["Al", 2.85, 0.02, -2.8], ["Al", 2.84, 2.82, -0.02]], "-1, not settled": [["P", 1.46, 1.31, 1.32], ["P", -1.46, 1.31, -1.32], ["P", 1.45, -1.33, -1.32], ["P", -1.46, -1.33, 1.32], ["In", 0.02, 2.77, 2.77], ["In", -0.02, 2.77, -2.78], ["In", -0.02, -2.8, 2.78], ["Al", 2.79, 2.79, 0.0], ["In", 0.03, -2.8, -2.79], ["Al", -2.79, 2.79, 0.0], ["Al", 2.79, -0.01, -2.79], ["Al", -2.8, -0.01, 2.79], ["Al", -2.8, 0.0, -2.79], ["Al", 2.8, 0.0, 2.8], ["Al", 2.79, -2.8, -0.01], ["Al", -2.8, -2.8, 0.01]]}}}, "notes": {"on all the methods": ["Charges from +3 to −3 were calculated, in a supercell of 48 atoms whose images lie 9.7 Å apart. There, at one mean-value k-point, away from Γ, VASP relaxed 50 defect structures with PBEsol, and then, with r²SCAN, the best at each charge that the defect held. A relaxation stops, often at its first step in the second functional, once it is predicted to gain under 4 meV more in the first or 8 meV in the second (16 after its first step), and that gain is counted. One that runs out of steps may have up to 50 meV left. The size correction (after Kumagai and Oba) uses a static permittivity of 10.2. Of the structures in PBEsol, 24 began from random distortions, at charges of +3, +2, +1, 0, −1 and −2. Where PBEsol left other forms near the best there, the lowest few were relaxed in r²SCAN too. That stage found no clearly lower state that is counted. At the end the best structure was also tried with the net moment that a hybrid had found in a first pass: 4 μB at −1 and 5 μB at −2. Each was relaxed in r²SCAN in the first supercell and, if it was sound there, in the larger one, which decides. At −1 and −2 it gave no clearly lower state that is counted in r²SCAN.", "Only the nearest neighbours are listed, so longer bonds may be left out.", "Every value leaves out spin–orbit coupling, which in r²SCAN narrows the host's gap by 0.04 eV (2%). It is strong in the 5d shell of W, so any level or spin that involves that shell is less sure.", "The host was relaxed with its symmetry kept. On a coarser k-mesh that both codes took, VASP's gap with the supercell's PAW files differs from our DFT code's in HSE06 by +0.001 eV (+0.1%), and in DD-RSH-CAM by +0.004 eV (+0.1%).", "DD-RSH-CAM's share of exact exchange comes from the electronic permittivity in r²SCAN, and wasn't made self-consistent. Fitted to the screening in the random-phase approximation on r²SCAN's bands, its inverse range is 1.23 Å⁻¹.", "The search can still miss a lower structure. In 91 settled defects of a random sample, twelve further random starting structures at each charge that they held lowered the least energy at some Fermi level by over 0.1 eV in 11, in r²SCAN's first supercell. The median of those falls was 0.4 eV (17% of the gap), and the largest 1.9 eV. Counting unstable charges too, 27 of 424 states fell by over 0.1 eV. This record's values include no such further random structures.", "To scale any error here, 0.1 eV is 4.2% of this crystal's gap in HSE06. The tests and other runs of ours that the methods' notes cite mostly used earlier builds of the programs."], "on r²SCAN": ["At a charge of −2, HSE06's search found another spin lower, by up to 0.25 eV. That may not have been run or counted in r²SCAN, so its energy there may be too high, and a level wrong or missing.", "Aligned by the mean electrostatic potential, HSE06's valence-band top lies 0.28 eV below r²SCAN's, and its conduction-band bottom 0.06 eV above r²SCAN's, whose gap is 2.06 eV with the supercell's settings. Unless it is said below, a deep level stays put while those edges move, so its depth changes by that edge's shift.", "With r²SCAN, VASP also relaxed the states that are stable or nearly so in a larger supercell, of 96 atoms whose images lie 13.7 Å apart, and corrected them likewise. That changed their energies by −0.06 eV at +2, −0.04 eV at +1, −0.01 eV at 0 and −0.09 eV at −1. The results include those changes, while the structures and the relaxation that follows a capture are the first cell's. Any other charge takes the change of the nearest one that was repeated. Counting from the valence-band top, the first cell alone gave (+2/+1) at 0.31 eV; (+1/0) at 1.54 eV; (0/−1) at 2.22 eV.", "At a charge of +2, with one unpaired electron and 83% of the atoms' spin on one W, it has 4 P at 2.35 Å, where Al had 4 P at 2.38 Å. At a charge of +1, with two unpaired electrons and 83% of the atoms' spin on one W, it has 4 P at 2.38 Å, where Al had 4 P at 2.38 Å. At a charge of 0, with three unpaired electrons and 83% of the atoms' spin on one W, it has 4 P at 2.41 Å, where Al had 4 P at 2.38 Å. At a charge of −1, it has 4 P at 2.37 Å, where Al had 4 P at 2.38 Å.", "These energies put the crystal 12 meV per atom above its competing phases of other formulas, which is within the functional's error, so it is taken as level with them, which narrows the chemical potentials' range or fixes them.", "At a charge of 0 the defect can capture a hole from the valence-band top, which frees 1.57 eV. The atoms then move, by 1.8 amu^½ Å in mass-weighted distance, and give 0.18 eV to phonons, so the emission peaks at 1.40 eV. Of that relaxation, 0.06 eV is the correction for the cell's size, mostly for the ions' polarisation beyond it. The motion and its forces are only those within the cell. By the forces that set off that motion, the phonons' mean energy is 40 meV, and so the Huang–Rhys factor is 4.4. That makes the band 0.20 eV wide at half its height in the cold, and 0.25 eV at 300 K. The two states' parabolas cross 2.8 eV up, which is the classical barrier to capture without light. Any error in HSE06's gap passes into these energies. Stiff modes rule the phonons' mean energy, so the Huang–Rhys factor is a lower bound. This isn't the light of a transition within W's own d or f shells, which wasn't calculated. In our tests of an earlier version of this method in GaN, emission peaks were 0.15 to 0.9 eV too low, or 4 to 26% of its gap.", "Where W has a partly filled d or f shell, its levels are less sure, since r²SCAN misplaces such a shell. The spin isn't settled, since in the first supercell, with one unpaired electron the charge of 0 lies only about 0.06 eV higher than with three; and with two unpaired electrons the charge of −1 lies only about 0.11 eV higher than with none.", "With the Fermi level at the valence-band top, the formation energy is 11.34 eV at a charge of −3. By these runs that charge is never stable, and in a larger cell the defect may not keep it.", "HSE06 often makes so wide a gap too narrow, by a few tenths of an eV or, in the widest, by over 2 eV, so levels may lie further from one edge or both than is given, and one just inside the true gap may be missed. The edges' error also passes into the formation energies of charged states, and of those with a shallow or localised carrier.", "The chemical potentials rest on energies at 0 K in r²SCAN, by our DFT code, of the elements, the host and any competing phases, each relaxed within its symmetry and searched for lower magnetic states in small cells. Those phases were picked from lists of known and predicted crystals by earlier calculations and learned potentials' estimates, so one may have been missed. Unmeasured cells that seem to be only the host with a little of the guest weren't counted.", "The formation energy depends only on the difference between the two chemical potentials, and other pairs may give the same."], "on HSE06": ["Our DFT code then relaxed the perfect cell and eleven of the defect's structures in HSE06, on the same lattice. The perfect cell's atoms moved by up to 0.01 Å, which gained 0.00 eV, and the defect's structures were given the same moves beforehand. The valence-band top and the gap of 2.40 eV are HSE06's by our DFT code for the crystal's own cell, whose atoms were relaxed likewise, but on a k-mesh and with its symmetry kept. That hardly changed the gap.", "At each structure's end our DFT code searched for a lower electronic state, with the net spin free. The atoms were held in that search, so it can miss a state that is lower only once they have moved. At a charge of −2 the state that counts is that search's, with five unpaired electrons, and lies 0.25 eV below the state with three unpaired electrons from which the search began, which is part of its gain on relaxing.", "At a charge of −1 the defect was also relaxed from the structure and spin that it has in DD-RSH-CAM, which gave the state that counts, whose gain on relaxing is from there.", "With r²SCAN, VASP also relaxed the states that are stable or nearly so in a larger supercell, of 96 atoms whose images lie 13.7 Å apart, and corrected them likewise. That changed their energies by −0.06 eV at +2, −0.04 eV at +1, −0.01 eV at 0 and −0.09 eV at −1. HSE06 wasn't run in that cell, and its energies at those charges are given the same changes. Any other charge takes the change of the nearest one that was repeated. But the hybrid's state takes 0.00 eV at −1 and −0.08 eV at −2 instead, which is r²SCAN's change for another of its structures or spins.", "As the Fermi level rises through the gap, the defect's charge goes from +2 to +1, then 0, then −1. (+2/+1) lies 0.20 eV above the valence-band top and 2.20 eV below the conduction-band bottom. (+1/0) lies 1.44 eV above the valence-band top and 0.97 eV below the conduction-band bottom. (0/−1) lies 2.19 eV above the valence-band top and 0.21 eV below the conduction-band bottom.", "Counting from the valence-band top, the study from r²SCAN's energies, in the same gap, has (+2/+1) at 0.33 eV; (+1/0) at 1.57 eV; (0/−1) at 2.13 eV.", "At a charge of +2, with one unpaired electron and 76% of the atoms' spin on one W, it has 4 P at 2.34 Å, where Al had 4 P at 2.38 Å. At a charge of +1, with two unpaired electrons and 72% of the atoms' spin on one W, it has 4 P at 2.38 Å, where Al had 4 P at 2.38 Å. At a charge of 0, with three unpaired electrons and 68% of the atoms' spin on one W, it has 4 P at 2.41 Å, where Al had 4 P at 2.38 Å. At a charge of −1, with four unpaired electrons and 63% of the atoms' spin on one W, it has 4 P at 2.43 Å, where Al had 4 P at 2.38 Å.", "The defect's own relaxation in HSE06 gained 0.01 eV at +3, 0.01 eV at +2, 0.01 eV at +1, 0.01 eV at 0, 0.00 eV at −1, 0.26 eV at −2 and 0.01 eV at −3.", "At a charge of 0 the defect can capture a hole from the valence-band top, which frees 1.44 eV. The atoms then move, by 2.0 amu^½ Å in mass-weighted distance, and give 0.19 eV to phonons, so the emission peaks at 1.25 eV. Of that relaxation, 0.06 eV is the correction for the cell's size, mostly for the ions' polarisation beyond it. The motion and its forces are only those within the cell. By the forces that set off that motion, the phonons' mean energy is 40 meV, and so the Huang–Rhys factor is 4.8. That makes the band 0.20 eV wide at half its height in the cold, and 0.25 eV at 300 K. The two states' parabolas cross 2.0 eV up, which is the classical barrier to capture without light. Any error in HSE06's gap passes into these energies. Stiff modes rule the phonons' mean energy, so the Huang–Rhys factor is a lower bound. This isn't the light of a transition within W's own d or f shells, which wasn't calculated. This hybrid's light, as it's calculated here, wasn't checked against measurement.", "Where W has a partly filled d or f shell, its levels are less sure, since its starting structures and spins come from semilocal functionals, and a hybrid too can misplace such a shell. That near the valence-band top, and at so high a charge, (+2/+1) may not lie in the gap at all, given the error of the correction for the cell's size.", "HSE06 often makes so wide a gap too narrow, by a few tenths of an eV or, in the widest, by over 2 eV, so levels may lie further from one edge or both than is given, and one just inside the true gap may be missed."], "on DD-RSH-CAM": ["Our DFT code then relaxed the perfect cell and ten of the defect's structures in DD-RSH-CAM, on the same lattice. The perfect cell's atoms hardly moved. The valence-band top and the gap of 2.55 eV are DD-RSH-CAM's by our DFT code for the crystal's own cell, whose atoms were relaxed likewise, but on a k-mesh and with its symmetry kept. That hardly changed the gap. DD-RSH-CAM's share of exact exchange falls from 100% at short range to 13% at long range, which is the inverse of the crystal's electronic permittivity, and is half way between at 0.4 Å.", "At each structure's end our DFT code searched for a lower electronic state, with the net spin free. The atoms were held in that search, so it can miss a state that is lower only once they have moved. At a charge of −1 the state that counts is that search's, with four unpaired electrons, and lies 0.21 eV below the state with two unpaired electrons from which the search began, which is part of its gain on relaxing. At a charge of −2 the state that counts is that search's, with five unpaired electrons, and lies 0.27 eV below the state with one unpaired electron from which the search began, which is part of its gain on relaxing.", "With r²SCAN, VASP also relaxed the states that are stable or nearly so in a larger supercell, of 96 atoms whose images lie 13.7 Å apart, and corrected them likewise. That changed their energies by −0.06 eV at +2, −0.04 eV at +1, −0.01 eV at 0 and −0.09 eV at −1. DD-RSH-CAM wasn't run in that cell, and its energies at those charges are given the same changes. Any other charge takes the change of the nearest one that was repeated. But the hybrid's state takes 0.00 eV at −1 and −0.08 eV at −2 instead, which is r²SCAN's change for another of its structures or spins.", "As the Fermi level rises through the gap, the defect's charge goes from +2 to +1, then 0, then −1. (+2/+1) lies 0.22 eV above the valence-band top and 2.33 eV below the conduction-band bottom. (+1/0) lies 1.50 eV above the valence-band top and 1.05 eV below the conduction-band bottom. (0/−1) lies 2.27 eV above the valence-band top and 0.28 eV below the conduction-band bottom.", "Counting from the valence-band top, the study from r²SCAN's energies, in HSE06's gap of 2.4 eV, has (+2/+1) at 0.33 eV; (+1/0) at 1.57 eV; (0/−1) at 2.13 eV. That puts (+2/+1) 2.08 eV, (+1/0) 0.83 eV and (0/−1) 0.27 eV below HSE06's conduction-band bottom.", "At a charge of +2, with one unpaired electron and 79% of the atoms' spin on one W, it has 4 P at 2.34 Å, where Al had 4 P at 2.38 Å. At a charge of +1, with two unpaired electrons and 75% of the atoms' spin on one W, it has 4 P at 2.38 Å, where Al had 4 P at 2.38 Å. At a charge of 0, with three unpaired electrons and 70% of the atoms' spin on one W, it has 4 P at 2.41 Å, where Al had 4 P at 2.38 Å. At a charge of −1, with four unpaired electrons and 65% of the atoms' spin on one W, it has 4 P at 2.44 Å, where Al had 4 P at 2.38 Å.", "The defect's own relaxation in DD-RSH-CAM gained 0.01 eV at +3, 0.01 eV at +2, 0.00 eV at +1, 0.01 eV at 0, 0.21 eV at −1, 0.27 eV at −2 and 0.00 eV at −3.", "At a charge of 0 the defect can capture a hole from the valence-band top, which frees 1.50 eV. The atoms then move, by 2.0 amu^½ Å in mass-weighted distance, and give 0.20 eV to phonons, so the emission peaks at 1.30 eV. Of that relaxation, 0.06 eV is the correction for the cell's size, mostly for the ions' polarisation beyond it. The motion and its forces are only those within the cell. By the forces that set off that motion, the phonons' mean energy is 40 meV, and so the Huang–Rhys factor is 4.9. That makes the band 0.21 eV wide at half its height in the cold, and 0.26 eV at 300 K. The two states' parabolas cross 2.2 eV up, which is the classical barrier to capture without light. Any error in DD-RSH-CAM's gap passes into these energies. Stiff modes rule the phonons' mean energy, so the Huang–Rhys factor is a lower bound. This isn't the light of a transition within W's own d or f shells, which wasn't calculated. This hybrid's light, as it's calculated here, wasn't checked against measurement.", "Where W has a partly filled d or f shell, its levels are less sure, since its starting structures and spins come from semilocal functionals, and a hybrid too can misplace such a shell. That near the valence-band top, and at so high a charge, (+2/+1) may not lie in the gap at all, given the error of the correction for the cell's size."]}, "run_times": ["HSE06 single point, with a search for lower states, in our DFT code, 2 runs (48 atoms): 66 to 92 s each on 8 vCPUs (AMD EPYC).", "HSE06 relaxation, with a search for lower states, in our DFT code, 12 runs (48 atoms): 46 to 2,680 s each on 8 vCPUs (AMD EPYC, Intel Xeon).", "HSE06 band edges of the host in our DFT code (8 atoms): 6 s on 16 vCPUs (AMD EPYC).", "HSE06 relaxation of the host's own cell in our DFT code (8 atoms): 13 s on 8 vCPUs (AMD EPYC).", "HSE06 band edges of the host in our DFT code (8 atoms): 20 s on 8 vCPUs (Intel Xeon).", "DD-RSH-CAM single point, with a search for lower states, in our DFT code, 2 runs (48 atoms): 91 to 124 s each on 8 vCPUs (AMD EPYC).", "DD-RSH-CAM relaxation, with a search for lower states, in our DFT code, 11 runs (48 atoms): 46 to 1,887 s each on 8 vCPUs (AMD EPYC, Intel Xeon).", "DD-RSH-CAM band edges of the host in our DFT code (8 atoms): 7 s on 16 vCPUs (AMD EPYC).", "DD-RSH-CAM relaxation of the host's own cell in our DFT code (8 atoms): 36 s on 8 vCPUs (Intel Xeon).", "DD-RSH-CAM band edges of the host in our DFT code (8 atoms): 10 s on 8 vCPUs (AMD EPYC).", "HSE06 single point of a reference in our DFT code, 2 runs (1 atoms): 9 to 14 s each on 8 vCPUs (AMD EPYC).", "r²SCAN single point, with a search for lower states, in our DFT code, 5 runs (48 atoms): 22 to 88 s each on 8 vCPUs (AMD EPYC, Intel Xeon).", "r²SCAN single point of a reference in our DFT code, 2 runs (1 atoms): 7 s each on 8 vCPUs (AMD EPYC, Intel Xeon)."]}